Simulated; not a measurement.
{"formula": "MnPdTe", "space_group": "F-43m", "property": "plasma frequency and Fermi velocity", "method": {"name": "r²SCAN", "program": "The DFT code and BoltzTraP2 26.3.1", "known_error": "In our tests on 28 metals, its plasma frequencies missed the measured ones by 13% in the median and were mostly too high, most of all in the magnets Fe and FeSn, at 1.7 and 2.6 times the measured."}, "notes": ["BoltzTraP2 interpolated the bands from 3848 irreducible k-points. The sums over the Fermi surface are at 300 K, without spin–orbit coupling. The plasma frequency is Drude's, unscreened. All electrons are taken to have one mean free path λ, which isn't calculated. Correlations that make electrons heavier are left out.", "These are the figures of the magnetic order that is given, and can change much with that order.", "The remaining notes are on the crystal's structure and ground state.", "r²SCAN can give a metal moments that are too large, or that the real one lacks, and can choose the wrong order.", "r²SCAN's large moments on Mn made several metals' volumes over 5% too large in our tests."], "caution": "Some of these results are doubtful; see the notes after them.", "structure": {"cell": {"a": 6.317}, "sites": [["Mn", "4a", 0, 0, 0], ["Pd", "4c", 0.25, 0.25, 0.25], ["Te", "4b", 0.5, 0.5, 0.5]], "relaxed_in": "r²SCAN", "starting_structure": "a calculated one from the Materials Project"}, "values": {"plasma_frequency_eV": 0.4, "rms_fermi_velocity_1e5_m_per_s": 2.62, "resistivity_times_mean_free_path_1e-16_ohm_m2": 872}, "ground_state": {"method": "r²SCAN", "program": "dft", "energy_above_hull_meV_per_atom": 58, "magnetic_order": "antiferromagnetic"}, "notes_on_the_results": {"notes": ["On their own k-mesh, these sums have 0.019 states per eV and atom at the Fermi level.", "In this method it has few carriers, whose number rests on a slight overlap of the bands, so these figures are only rough.", "The remaining notes are on the crystal's structure and ground state.", "Learned potentials relaxed some other structures of this formula and put them higher, and DFT didn't calculate them, so one may still be lower.", "The ground state's bands, in r²SCAN, touch or overlap only slightly, and that functional can close a real gap."]}, "run_times": {"this_property": ["r²SCAN single point with band energies, 19 runs (12 atoms, 864 k-points, spin-polarised): from 43 s (bands at 38 k-points) to 2.6 min (bands at 528 k-points) on 16 vCPUs (AMD EPYC), summing to 34 min.", "BoltzTraP2, band interpolation and Boltzmann transport, 5 runs (12 atoms, 8 bands): from 3 s (38 irreducible k-points) to 8 s (1,352 irreducible k-points) on 4 vCPUs (AMD EPYC), summing to 23 s.", "BoltzTraP2, band interpolation and Boltzmann transport (12 atoms, 8 bands, 3,848 irreducible k-points): 71 s on 32 vCPUs (AMD EPYC).", "Together these used 9.8 vCPU-hours."]}}